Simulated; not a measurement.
{"formula": "Ca2IrSn2", "space_group": "C2/m", "property": "relaxed structure and formation energy", "method": {"name": "r²SCAN", "program": "dft", "known_error": "On alloys and other crystals with few anions or none in our tests, it missed measured formation enthalpies by 0.05 eV per atom and volumes by 1.5% on average. Its competing phases and elements may have used any of our builds. Put on one zero, their energies agreed within 0.13 meV per atom in nine of ten, but about one magnetic run in fifty ended in another state."}, "notes": ["A learned potential took the relaxation's first steps, and DFT finished it. No distortion of lower symmetry was looked for, except any that an order of spins or orbitals brings, so the crystal may be unstable against one.", "The values with spin–orbit coupling rest on a further run, with no atom moved. All the others leave it out.", "The hull is built from a list of measured and predicted phases of these elements, in the same method. Most of those were relaxed by a learned potential and then loosely by DFT, which in a few left the potential's cell as it was.", "In our tests the cohesive energies of 22 transition metals missed by 0.4 eV per atom on average, and a compound carries its elements' errors in proportion.", "The states at the Fermi level are averaged over about 0.1 eV.", "A label such as Ca1 counts that element's sites, in the structure's order.", "The formation energy is relative to fcc Ca, fcc Ir and grey Sn.", "Our list of phases has no other structure of this formula, so none was compared.", "r²SCAN puts grey tin, the reference for Sn, about 0.1 eV per atom too far below white tin, the metal (against the real difference in Mehl et al., arXiv:2010.07168). So a metal's formation energy can be about 0.1 eV too high for each Sn atom, as our fit to measured intermetallics also finds, with a wide scatter. That changes its energy above the hull only where elemental Sn is a competing phase."], "structure": {"cell": {"a": 11.152, "b": 4.575, "c": 11.128, "beta": 116.39}, "sites": [["Ca", "4i", 0.0042, 0, 0.1688], ["Ca", "4i", 0.1871, 0, 0.6172], ["Ir", "4i", 0.2818, 0, 0.1631], ["Sn", "4i", 0.3336, 0, 0.9442], ["Sn", "4i", 0.4814, 0, 0.622]], "relaxed_in": "r²SCAN", "before_relaxation": {"source": "a calculated one from the Open Quantum Materials Database", "space_group": "C2/m", "cell": {"a": 11.156, "b": 4.609, "c": 11.128, "beta": 116.1}, "sites": [["Ca", "4i", 0.0027, 0, 0.1683], ["Ca", "4i", 0.1863, 0, 0.6164], ["Ir", "4i", 0.2813, 0, 0.164], ["Sn", "4i", 0.3358, 0, 0.944], ["Sn", "4i", 0.4798, 0, 0.6221]]}}, "values": {"formation_energy_eV_per_atom": -0.689, "energy_above_hull_meV_per_atom": 2, "cohesive_energy_eV_per_atom": 4.25, "band_gap_eV": 0.0, "states_at_fermi_level_per_eV_per_atom": 0.53, "unenhanced_sommerfeld_coefficient_mJ_per_K2_per_mol_of_atoms": 1.26, "density_g_per_cm3": 6.66, "volume_Å3_per_atom": 25.43, "magnetic_order": "none", "formation_energy_with_spin_orbit_eV_per_atom": -0.683, "band_gap_with_spin_orbit_eV": 0.0, "states_at_fermi_level_with_spin_orbit_per_eV_per_atom": 0.52, "dimensions_of_bonding": 3, "is_polar": false, "nearest_neighbours_Å": {"Ir–Sn": 2.64, "Ca–Ir": 3.12}, "neighbours": {"Ca1": "4 Ir (1 at 3.12, 2 at 3.35 and 1 at 3.65 Å), 7 Sn at 3.22 to 3.48 Å and 4 Ca (1 at 3.72, 1 at 3.84 and 2 at 3.93 Å)", "Ca2": "2 Ir at 3.25 Å, 6 Sn (4 at 3.26 and 2 at 3.38 Å) and 6 Ca at 3.81 to 4.15 Å", "Ir": "4 Sn (2 at 2.64, 1 at 2.66 and 1 at 2.74 Å) and 5 Ca (1 at 3.12, 2 at 3.25 and 2 at 3.35 Å)", "Sn1": "3 Ir (2 at 2.64 and 1 at 2.74 Å), 6 Ca at 3.26 to 3.48 Å and 1 Sn at 3.35 Å", "Sn2": "1 Ir at 2.66 Å, 1 Sn at 2.92 Å and 7 Ca (2 at 3.22, 3 at 3.26 and 2 at 3.38 Å)"}, "lowest_mixture_of_other_formulas": [{"formula": "Ca3IrSn3", "space_group": "C2/m", "share_of_atoms": 0.7, "formation_energy_eV_per_atom": -0.712, "structure_is_from": "Alexandria"}, {"formula": "Ca2Ir2Sn", "space_group": "C2/c", "share_of_atoms": 0.167, "formation_energy_eV_per_atom": -0.651, "structure_is_by_analogy": true}, {"formula": "CaIrSn2", "space_group": "Cmcm", "share_of_atoms": 0.133, "formation_energy_eV_per_atom": -0.629, "structure_is_from": "the Materials Project"}], "energy_above_that_mixture_meV_per_atom": 2}, "notes_on_the_results": {"notes": ["The relaxed crystal is itself among the listed phases, one from OQMD.", "No lower state came from starting with parallel or opposed spins."]}, "run_times": {"relaxation_and_ground_state": ["The learned potential PET-MAD, first guess at the structure, which DFT may not use (10 atoms): 15 s on 4 vCPUs (Intel Xeon).", "r²SCAN single point, 4 runs (10 atoms): from 16 s (128 k-points, light settings) to 20 s (40 k-points, spin-polarised) on 4 vCPUs (AMD EPYC), summing to 69 s.", "r²SCAN single point, 8 runs: from 10 s (10 atoms, 128 k-points, spin-polarised, light settings) to 21 s (20 atoms, 64 k-points, spin-polarised, light settings) on 16 vCPUs (AMD EPYC), summing to 2.1 min.", "r²SCAN relaxation (10 atoms, 192 k-points, 8 steps): 19 s on 16 vCPUs (AMD EPYC).", "r²SCAN single point with band energies (10 atoms, 200 k-points, bands at 278 k-points): 23 s on 16 vCPUs (AMD EPYC).", "r²SCAN single point with density of states (10 atoms, 100 k-points, 800-point k-mesh for the density of states): 12 s on 16 vCPUs (AMD EPYC).", "r²SCAN+SOC single point with density of states (10 atoms, 100 k-points, 800-point k-mesh for the density of states): 65 s on 16 vCPUs (AMD EPYC).", "Together these used 71 vCPU-minutes."]}}